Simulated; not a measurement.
{"series": "Ions by the loss of F from MF(NMe2), in the gas", "what_changes": "the central atom, M", "about": "These values are gathered from the members' own records, and the series may have further members that aren't given here. A pair of members is compared in the methods that have both. The methods disagree on it if two put it in opposite orders, each by more than any stated margin, and it's otherwise too close to tell if one is within that margin. Signs are counted likewise. A percentage is null where the mean size is within the margin. Agreement between methods doesn't show that they're right.", "quantities": [{"quantity": "the threshold at 0 K of dissociative attachment, with the electron on what is lost, in eV", "methods_and_checks": ["A threshold is the least energy that an electron has to bring for the parts at rest, with no barrier or resonance calculated, and a negative one means that the step gives out energy. Single points in PySCF, in a triple-zeta basis with diffuse functions (quadruple zeta for CCSD(T)), on ωB97X-D3(BJ) structures, with a shared spin–orbit shift and, unless the value is vertical, zero-point energy. A member may never have been made. Each ion has the lowest form that any start reached. Other isomers weren't searched for, and may lie lower. Thresholds of attachment aren't checked against measurements."], "members": [{"member": "e⁻ + TiF(NMe2) → Ti(NMe2) + F⁻", "note": "The doublet of Ti(NMe2) lies too close to its quartet to be sure of its spin.", "ωB97M-V": 3.17, "PBE0-D3(BJ)": 3.15, "r²SCAN-D4": 3.29, "B2GP-PLYP-D3(BJ)": 3.21, "CCSD(T)": 3.33}, {"member": "e⁻ + ZrF(NMe2) → Zr(NMe2) + F⁻", "note": "The methods disagree on the spin of ZrF(NMe2): the singlet is lower in ωB97M-V, by up to 0.04 eV. The relaxed ZrF(NMe2) is taken as the triplet in every method. The methods disagree on the spin of Zr(NMe2): the quartet is lower in r²SCAN-D4, by up to 0.06 eV. The relaxed Zr(NMe2) is taken as the doublet in every method.", "ωB97M-V": 3.27, "PBE0-D3(BJ)": 3.54, "r²SCAN-D4": 3.64, "B2GP-PLYP-D3(BJ)": 3.32, "CCSD(T)": 3.2}, {"member": "e⁻ + HfF(NMe2) → Hf(NMe2) + F⁻", "ωB97M-V": 3.48, "PBE0-D3(BJ)": 3.47, "r²SCAN-D4": 3.44, "B2GP-PLYP-D3(BJ)": 3.51, "CCSD(T)": 3.57}, {"member": "e⁻ + SiF(NMe2) → Si(NMe2) + F⁻", "ωB97M-V": 3.07, "PBE0-D3(BJ)": 2.89, "r²SCAN-D4": 2.93, "B2GP-PLYP-D3(BJ)": 2.92, "CCSD(T)": 2.98}], "agreement": {"margin": 0.05, "all methods": {"on_each_member's_sign": {"agree": 4, "disagree": 0}, "on_each_pair's_order": {"agree": 4, "disagree": 2}}, "PBE0-D3(BJ) against ωB97M-V": {"on_each_member's_sign": {"agree": 4, "disagree": 0}, "on_each_pair's_order": {"agree": 5, "disagree": 1}, "mean_difference": 0.015, "mean_absolute_difference_as_percent_of_the_mean_size": 3.7, "mean_absolute_difference_in_changes_between_members_as_percent_of_their_mean_size": 102.3}, "r²SCAN-D4 against ωB97M-V": {"on_each_member's_sign": {"agree": 4, "disagree": 0}, "on_each_pair's_order": {"agree": 5, "disagree": 1}, "mean_difference": 0.0775, "mean_absolute_difference_as_percent_of_the_mean_size": 5.2, "mean_absolute_difference_in_changes_between_members_as_percent_of_their_mean_size": 127.1}, "B2GP-PLYP-D3(BJ) against ωB97M-V": {"on_each_member's_sign": {"agree": 4, "disagree": 0}, "on_each_pair's_order": {"agree": 6, "disagree": 0}, "mean_difference": -0.0075, "mean_absolute_difference_as_percent_of_the_mean_size": 2.1, "mean_absolute_difference_in_changes_between_members_as_percent_of_their_mean_size": 45.9}, "CCSD(T) against ωB97M-V": {"on_each_member's_sign": {"agree": 4, "disagree": 0}, "on_each_pair's_order": {"agree": 5, "disagree": 1}, "mean_difference": 0.0225, "mean_absolute_difference_as_percent_of_the_mean_size": 3.2, "mean_absolute_difference_in_changes_between_members_as_percent_of_their_mean_size": 68.4}}}, {"quantity": "the threshold at 0 K of dissociative ionisation, in eV", "methods_and_checks": ["A threshold is the least energy that an electron has to bring for the parts at rest, with no barrier or resonance calculated, and a negative one means that the step gives out energy. Single points in PySCF, in a triple-zeta basis with diffuse functions (quadruple zeta for CCSD(T)), on ωB97X-D3(BJ) structures, with a shared spin–orbit shift and, unless the value is vertical, zero-point energy. A member may never have been made. Each ion has the lowest form that any start reached. Other isomers weren't searched for, and may lie lower. The check that follows covers only the members that are marked as within it. On 16 measured thresholds of dissociative ionisation (of halomethanes, three hydrides and three carbonyls), ωB97M-V is off by a mean of 0.25 eV (2.1%), which passes the limit of 3% that was set beforehand, as do its trends."], "members": [{"member": "e⁻ + TiF(NMe2) → Ti(NMe2)⁺ + F + 2 e⁻", "note": "In B2GP-PLYP-D3(BJ), Ti(NMe2)⁺ slid away from the electronic state that it started in.", "ωB97M-V": 12.31, "PBE0-D3(BJ)": 12.27, "r²SCAN-D4": 12.44, "B2GP-PLYP-D3(BJ)": 12.45, "CCSD(T)": 12.59}, {"member": "e⁻ + ZrF(NMe2) → Zr(NMe2)⁺ (rearranged) + F + 2 e⁻", "note": "Zr(NMe2)⁺ has 1 new Zr–C contact at a bonding distance (2.59 Å) and 1 new Zr–H contact at a bonding distance (2.32 Å). So this value isn't comparable with an intact ion's. The methods disagree on the spin of ZrF(NMe2): the singlet is lower in ωB97M-V, by up to 0.04 eV. The relaxed ZrF(NMe2) is taken as the triplet in every method.", "ωB97M-V": 12.34, "PBE0-D3(BJ)": 12.26, "r²SCAN-D4": 12.41, "B2GP-PLYP-D3(BJ)": 12.33, "CCSD(T)": 12.42}, {"member": "e⁻ + HfF(NMe2) → Hf(NMe2)⁺ + F + 2 e⁻", "note": "In the reference determinant of CCSD(T), Hf(NMe2)⁺ is a mixture of spins (⟨S²⟩ is 0.42, against 0.00 for a pure singlet), which makes CCSD(T) less sure.", "ωB97M-V": 12.71, "PBE0-D3(BJ)": 12.59, "r²SCAN-D4": 12.61, "B2GP-PLYP-D3(BJ)": 12.67, "CCSD(T)": 12.84}, {"member": "e⁻ + SiF(NMe2) → Si(NMe2)⁺ + F + 2 e⁻", "ωB97M-V": 12.64, "PBE0-D3(BJ)": 12.65, "r²SCAN-D4": 12.8, "B2GP-PLYP-D3(BJ)": 12.62, "CCSD(T)": 12.73}], "agreement": {"margin": 0.05, "all methods": {"on_each_member's_sign": {"agree": 4, "disagree": 0}, "on_each_pair's_order": {"agree": 4, "disagree": 1, "too_close_to_tell": 1}}, "PBE0-D3(BJ) against ωB97M-V": {"on_each_member's_sign": {"agree": 4, "disagree": 0}, "on_each_pair's_order": {"agree": 4, "disagree": 1, "too_close_to_tell": 1}, "mean_difference": -0.0575, "mean_absolute_difference_as_percent_of_the_mean_size": 0.5, "mean_absolute_difference_in_changes_between_members_as_percent_of_their_mean_size": 28.7}, "r²SCAN-D4 against ωB97M-V": {"on_each_member's_sign": {"agree": 4, "disagree": 0}, "on_each_pair's_order": {"agree": 4, "disagree": 1, "too_close_to_tell": 1}, "mean_difference": 0.065, "mean_absolute_difference_as_percent_of_the_mean_size": 0.9, "mean_absolute_difference_in_changes_between_members_as_percent_of_their_mean_size": 56.0}, "B2GP-PLYP-D3(BJ) against ωB97M-V": {"on_each_member's_sign": {"agree": 4, "disagree": 0}, "on_each_pair's_order": {"agree": 4, "disagree": 0, "too_close_to_tell": 2}, "mean_difference": 0.0175, "mean_absolute_difference_as_percent_of_the_mean_size": 0.4, "mean_absolute_difference_in_changes_between_members_as_percent_of_their_mean_size": 36.7}, "CCSD(T) against ωB97M-V": {"on_each_member's_sign": {"agree": 4, "disagree": 0}, "on_each_pair's_order": {"agree": 5, "disagree": 0, "too_close_to_tell": 1}, "mean_difference": 0.145, "mean_absolute_difference_as_percent_of_the_mean_size": 1.2, "mean_absolute_difference_in_changes_between_members_as_percent_of_their_mean_size": 42.7}}}, {"quantity": "the threshold at 0 K of dissociative attachment, with the electron on what remains, in eV", "methods_and_checks": ["A threshold is the least energy that an electron has to bring for the parts at rest, with no barrier or resonance calculated, and a negative one means that the step gives out energy. Single points in PySCF, in a triple-zeta basis with diffuse functions (quadruple zeta for CCSD(T)), on ωB97X-D3(BJ) structures, with a shared spin–orbit shift and, unless the value is vertical, zero-point energy. A member may never have been made. Each ion has the lowest form that any start reached. Other isomers weren't searched for, and may lie lower. Thresholds of attachment aren't checked against measurements."], "members": [{"member": "e⁻ + TiF(NMe2) → Ti(NMe2)⁻ + F", "ωB97M-V": 5.73, "PBE0-D3(BJ)": 5.81, "r²SCAN-D4": 6.1, "B2GP-PLYP-D3(BJ)": 5.88, "CCSD(T)": 5.81}, {"member": "e⁻ + ZrF(NMe2) → Zr(NMe2)⁻ + F", "note": "The methods disagree on the spin of ZrF(NMe2): the singlet is lower in ωB97M-V, by up to 0.04 eV. The relaxed ZrF(NMe2) is taken as the triplet in every method. In the reference determinant of B2GP-PLYP-D3(BJ), Zr(NMe2)⁻ is a mixture of spins (⟨S²⟩ is 2.20, against 2.00 for a pure triplet), which makes B2GP-PLYP-D3(BJ) less sure.", "ωB97M-V": 6.18, "PBE0-D3(BJ)": 6.19, "r²SCAN-D4": 6.34, "B2GP-PLYP-D3(BJ)": 6.34, "CCSD(T)": 6.13}, {"member": "e⁻ + SiF(NMe2) → Si(NMe2)⁻ + F", "note": "The singlet of Si(NMe2)⁻ lies too close to its triplet to be sure of its spin.", "ωB97M-V": 6.35, "PBE0-D3(BJ)": 5.88, "r²SCAN-D4": 5.92, "B2GP-PLYP-D3(BJ)": 6.21, "CCSD(T)": 6.18}], "agreement": {"margin": 0.05, "all methods": {"on_each_member's_sign": {"agree": 3, "disagree": 0}, "on_each_pair's_order": {"agree": 1, "disagree": 2}}, "PBE0-D3(BJ) against ωB97M-V": {"on_each_member's_sign": {"agree": 3, "disagree": 0}, "on_each_pair's_order": {"agree": 2, "disagree": 1}, "mean_difference": -0.127, "mean_absolute_difference_as_percent_of_the_mean_size": 3.1, "mean_absolute_difference_in_changes_between_members_as_percent_of_their_mean_size": 88.7}, "r²SCAN-D4 against ωB97M-V": {"on_each_member's_sign": {"agree": 3, "disagree": 0}, "on_each_pair's_order": {"agree": 1, "disagree": 2}, "mean_difference": 0.0333, "mean_absolute_difference_as_percent_of_the_mean_size": 5.3, "mean_absolute_difference_in_changes_between_members_as_percent_of_their_mean_size": 129.0}, "B2GP-PLYP-D3(BJ) against ωB97M-V": {"on_each_member's_sign": {"agree": 3, "disagree": 0}, "on_each_pair's_order": {"agree": 2, "disagree": 1}, "mean_difference": 0.0567, "mean_absolute_difference_as_percent_of_the_mean_size": 2.5, "mean_absolute_difference_in_changes_between_members_as_percent_of_their_mean_size": 48.4}, "CCSD(T) against ωB97M-V": {"on_each_member's_sign": {"agree": 3, "disagree": 0}, "on_each_pair's_order": {"agree": 2, "disagree": 0, "too_close_to_tell": 1}, "mean_difference": -0.0467, "mean_absolute_difference_as_percent_of_the_mean_size": 1.6, "mean_absolute_difference_in_changes_between_members_as_percent_of_their_mean_size": 40.3}}}]}